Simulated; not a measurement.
{"formula": "EuNiAl4Si2", "space_group": "P4/mmm", "property": "relaxed structure and formation energy", "method": {"name": "r²SCAN", "program": "dft", "known_error": "On alloys and other crystals with few anions or none in our tests, it missed measured formation enthalpies by 0.05 eV per atom and volumes by 1.5% on average. Its competing phases and elements may have used any of our builds. Put on one zero, their energies agreed within 0.13 meV per atom in nine of ten, but about one magnetic run in fifty ended in another state."}, "notes": ["A learned potential took the relaxation's first steps, and DFT finished it. No distortion of lower symmetry was looked for, except any that an order of spins or orbitals brings, so the crystal may be unstable against one.", "The hull is built from a list of measured and predicted phases of these elements, in the same method. Most of those were relaxed by a learned potential and then loosely by DFT, which in a few left the potential's cell as it was.", "In our tests the cohesive energies of 22 transition metals missed by 0.4 eV per atom on average, and a compound carries its elements' errors in proportion.", "The states at the Fermi level are averaged over about 0.1 eV.", "Our list of phases has no other structure of this formula, so none was compared.", "r²SCAN puts Eu's filled 4f levels too high, which narrows the gap of a compound of divalent Eu or closes it, and its volume can be 5% too small.", "r²SCAN can choose the wrong magnetic order in a metal."], "structure": {"cell": {"a": 4.131, "c": 8.046}, "sites": [["Eu", "1a", 0, 0, 0], ["Ni", "1b", 0, 0, 0.5], ["Al", "4i", 0, 0.5, 0.3369], ["Si", "2h", 0.5, 0.5, 0.1459]], "relaxed_in": "r²SCAN", "before_relaxation": {"source": "a calculated one, made by putting other elements into a structure from the Materials Project or the Crystallography Open Database and relaxing it with the learned potential PET-OMat", "space_group": "P4/mmm", "cell": {"a": 4.17, "c": 8.063}, "sites": [["Eu", "1a", 0, 0, 0], ["Ni", "1b", 0, 0, 0.5], ["Al", "4i", 0, 0.5, 0.3359], ["Si", "2h", 0.5, 0.5, 0.1465]]}}, "values": {"formation_energy_eV_per_atom": -0.477, "energy_above_hull_meV_per_atom": 0, "cohesive_energy_eV_per_atom": 4.29, "band_gap_eV": 0.0, "states_at_fermi_level_per_eV_per_atom": 0.25, "unenhanced_sommerfeld_coefficient_mJ_per_K2_per_mol_of_atoms": 0.59, "density_g_per_cm3": 4.53, "volume_Å3_per_atom": 17.16, "magnetic_order": "ferromagnetic", "kind_of_order_is_decided_in_this_method": true, "net_moment_μB_per_formula_unit": 6.9, "dimensions_of_bonding": 3, "is_polar": false, "nearest_neighbours_Å": {"Si–Si": 2.35, "Ni–Al": 2.45, "Eu–Si": 3.15}, "neighbours": {"Eu": "8 Si at 3.15 Å and 8 Al at 3.41 Å", "Ni": "8 Al at 2.45 Å [cube]", "Al": "2 Ni at 2.45 Å, 2 Si at 2.57 Å, 5 Al (1 at 2.62 and 4 at 2.92 Å) and 2 Eu at 3.41 Å", "Si": "1 Si at 2.35 Å, 4 Al at 2.57 Å and 4 Eu at 3.15 Å"}, "lowest_mixture_of_other_formulas": [{"formula": "EuAl2Si2", "space_group": "P-3m1", "share_of_atoms": 0.625, "formation_energy_eV_per_atom": -0.402, "structure_is_from": "the Materials Project"}, {"formula": "Ni2Al3", "space_group": "P-3m1", "share_of_atoms": 0.208, "formation_energy_eV_per_atom": -0.64, "structure_is_from": "the Materials Project"}, {"formula": "NiAl3", "space_group": "Pnma", "share_of_atoms": 0.167, "formation_energy_eV_per_atom": -0.412, "structure_is_from": "the Materials Project"}], "energy_above_that_mixture_meV_per_atom": -24}, "notes_on_the_results": {"notes": ["The formation energy is relative to distorted bcc Eu (antiferromagnetic in r²SCAN), ferromagnetic fcc Ni, fcc Al and diamond Si.", "The relaxed crystal is itself among the listed phases, one built by analogy with a form of EuRhAl₄Si₂.", "Its electrons could fill whole bands, but these overlap the next by at least 0.83 eV."]}, "run_times": {"relaxation_and_ground_state": ["The learned potential PET-OMat, first guess at the structure, which DFT may not use (8 atoms): 7 s on 4 vCPUs (Intel Xeon).", "r²SCAN single point, 8 runs (spin-polarised): from 10 s (8 atoms, 64 k-points) to 22 s (8 atoms, 648 k-points) on 4 vCPUs (Intel Xeon), summing to 2.0 min.", "r²SCAN single point, 4 runs (spin-polarised): from 10 s (16 atoms, 144 k-points, light settings) to 25 s (16 atoms, 324 k-points) on 16 vCPUs (Intel Xeon), summing to 72 s.", "r²SCAN relaxation (8 atoms, 294 k-points, spin-polarised, 5 steps): 23 s on 16 vCPUs (Intel Xeon).", "r²SCAN single point with band energies (8 atoms, 648 k-points, bands at 165 k-points, spin-polarised): 11 s on 16 vCPUs (Intel Xeon).", "Together these used 37 vCPU-minutes."]}}